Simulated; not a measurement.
{"formula": "BiMn3O8", "space_group": "P4_332", "property": "effective masses", "method": {"name": "r²SCAN+U without spin–orbit coupling or phonons, as the bare bands' conductivity masses, averaged over each edge's carriers at 300 K", "program": "The DFT code and BoltzTraP2 26.3.1", "known_error": "We have no test on magnets, whose masses depend strongly on the functional and the U."}, "notes": ["The distance to the next band is the least at one k-point, among the states within 0.1 eV of the edge.", "A density-of-states mass is that of one band with both spins which would hold as many carriers.", "The moments are held in their order, which a real crystal may have lost at 300 K. Another order, even of nearly the same energy, can halve or double a heavy mass.", "These masses can depend strongly on the U, and with the same U two codes differed by a quarter in one of our tests. Real carriers in such a crystal may hop as small polarons, which are left out.", "Coordinates of k are in the reciprocal axes of the conventional cell.", "The remaining notes are on the crystal's structure and ground state.", "In our tests on oxides, the gap in r²SCAN with a U missed measured ones by 0.5 eV on average, and was about as often too wide as too narrow.", "r²SCAN+U can choose the wrong magnetic order, or give one to a crystal that really has none."], "values": {"electron_mass_mₑ": 1.4, "electron_density_of_states_mass_mₑ": 0.82, "effective_density_of_conduction_states_at_300_K_per_cm3": 1.9e+19, "conduction_bottom_at": "Γ", "distance_to_the_next_conduction_band_of_its_spin_eV": 0.24, "distance_to_the_conduction_bottom_of_the_other_spin_eV": 1.76, "hole_mass_mₑ": 2.3, "hole_density_of_states_mass_mₑ": 5.4, "effective_density_of_valence_states_at_300_K_per_cm3": 3.2e+20, "valence_top_at": "near k = (0.27, 0.27, 0.23)", "distance_to_the_next_valence_band_of_its_spin_eV": 0.0, "distance_to_the_valence_top_of_the_other_spin_eV": 0.18}, "structure": {"cell": {"a": 8.473}, "sites": [["Bi", "4a", 0.125, 0.125, 0.125], ["Mn", "12d", 0.125, 0.5983, 0.6517], ["O", "8c", 0.3761, 0.3761, 0.3761], ["O", "24e", 0.0707, 0.8617, 0.097]], "relaxed_in": "r²SCAN+U (U = 1.7 eV on Mn)", "starting_structure": "a calculated one from the Alexandria database"}, "ground_state": {"method": "r²SCAN+U", "program": "dft", "energy_above_hull_meV_per_atom": 123, "magnetic_order": "ferromagnetic"}, "run_times": {"this_property": ["r²SCAN+U single point with band energies, 10 runs (48 atoms, 5×5×5 k-mesh, spin-polarised): from 46 s (bands at 1 k-point) to 15 min (bands at 160 k-points) on 16 vCPUs (Intel Xeon), summing to 60 min.", "BoltzTraP2, band interpolation and Boltzmann transport (48 atoms, 17 bands, 358 irreducible k-points): 9 s on 4 vCPUs (AMD EPYC).", "Together these used 16 vCPU-hours."]}}